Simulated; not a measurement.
{"material": "amorphous Al₀.₉Si₀.₁O₁.₅₅ on monolayer WS₂", "family": "amorphous insulators on monolayer channels", "design": {"channel": "WS2", "host": "Al", "guest": "Si", "share": 0.1, "nitrogen": 0}, "what": "one cell of amorphous Al₀.₉Si₀.₁O₁.₅₅", "formula": "Al44O76Si5", "method": "Quenched from the melt with the learned potential PET-MAD, which also gave the vibrations, and relaxed with its cell in r²SCAN (our DFT code). The gap with vibrations is from one snapshot, so its difference from the gap at rest is noisy. A gap is at Γ. It passes over one filled level for every 20 anions, and up to as many empty ones that are spread over fewer than ten atoms. Our DFT code is version 0.2.0, and VASP is version 6.6.1, in our patched build r10. PET-MAD gives forces in two ways, as the gradient of its energy and by a quicker direct prediction, which needn't agree with it. This cell was quenched with the gradient, and the glasses in the method's own check against measurements with the direct forces. The optical permittivity is from r²SCAN in VASP.", "check_against_measurements": {"summary": "This method failed its check, against 20 barriers for holes by photoemission on MoS₂ and WS₂ of one or more layers. A change of insulator was 1.31 eV off (root mean square), where 0.5 was allowed and predicting no change gives 1.28. The values were 1.0 eV off, and the worst, one each of TiO₂ and ZnO, 2.5 eV. Three changes of channel on silica were 0.95 eV off, against 0.57. Six conduction edges by internal photoemission were from 0.4 eV too low to 1.4 eV too high. These figures are from before hydrogen was tethered to the anions in the melt. The channel's gap, which the barrier for electrons subtracts, is unchecked, as are the density, the permittivity and the bonds.", "properties": {}}, "caveats": ["By our own rule, a cell is partly crystallised if its cations' strongest Bragg peak is over half a perfect crystal's. Glassy ones have 0.15 to 0.4 of it, and some lie between.", "The hybrid's gaps of these glasses can miss those of real films by about 2 eV either way. Silica's is 9.9 eV against a measured 8.9 (Afanas'ev and Stesmans, 2000)."], "quench_ps": 14.1, "partly_crystallised": false, "density_g_cm3": 2.892, "optical_permittivity_zz": 2.617, "gap_ev": {"r2scan": 4.206, "hse06": 5.274, "dielectric_dependent_pbe0": 7.341, "dielectric_dependent_pbe0_with_vibrations": 7.022}, "cations": {"Al": {"anions_around": 4.523, "median_bond_angstrom": 1.807}, "Si": {"anions_around": 4.0, "median_bond_angstrom": 1.626}}, "largest_force_left_ev_angstrom": 0.039, "structure_from_learned_potential": {"lattice_angstrom": [[11.378, 0.0, 0.0], [0.0, 11.378, 0.0], [0.0, 0.0, 11.378]], "sites_fractional": [["O", 0.4646, 0.0096, 0.076], ["O", 0.8293, 0.1363, 0.5855], ["O", 0.9251, 0.5872, 0.3831], ["O", 0.6083, 0.6155, 0.7903], ["Al", 0.2491, 0.2693, 0.5432], ["Si", 0.011, 0.3567, 0.5096], ["Al", 0.0201, 0.9305, 0.3359], ["Al", 0.0523, 0.5093, 0.0452], ["O", 0.3249, 0.8471, 0.0922], ["O", 0.5299, 0.752, 0.088], ["Al", 0.1864, 0.3773, 0.8546], ["Al", 0.3995, 0.3949, 0.6828], ["Si", 0.5481, 0.9035, 0.5505], ["O", 0.8054, 0.6863, 0.6044], ["O", 0.9915, 0.0287, 0.4478], ["O", 0.0324, 0.8183, 0.8342], ["O", 0.2382, 0.639, 0.5059], ["Al", 0.8512, 0.5691, 0.5207], ["Al", 0.3417, 0.5399, 0.4375], ["Al", 0.0559, 0.0203, 0.077], ["O", 0.1654, 0.404, 0.0089], ["Al", 0.8019, 0.5775, 0.2876], ["Al", 0.3114, 0.1766, 0.811], ["Al", 0.7684, 0.4334, 0.0558], ["O", 0.5151, 0.3646, 0.3557], ["Al", 0.0817, 0.8034, 0.9968], ["Al", 0.3041, 0.9949, 0.0212], ["Al", 0.8952, 0.4224, 0.8334], ["O", 0.735, 0.4368, 0.806], ["O", 0.7871, 0.2837, 0.0042], ["O", 0.3502, 0.2379, 0.6722], ["O", 0.8165, 0.039, 0.8721], ["O", 0.2369, 0.8836, 0.3781], ["Al", 0.2218, 0.1328, 0.2588], ["O", 0.5145, 0.5321, 0.1868], ["Si", 0.3991, 0.742, 0.0208], ["O", 0.62, 0.025, 0.5513], ["O", 0.3667, 0.0463, 0.8753], ["Al", 0.4802, 0.3343, 0.9716], ["Si", 0.6055, 0.4713, 0.7626], ["O", 0.6082, 0.3736, 0.0622], ["O", 0.7108, 0.5409, 0.4436], ["O", 0.5607, 0.194, 0.9464], ["Al", 0.4932, 0.7262, 0.7592], ["Al", 0.7595, 0.8056, 0.6813], ["Al", 0.4963, 0.0746, 0.2173], ["Al", 0.024, 0.6632, 0.2724], ["O", 0.491, 0.5727, 0.4475], ["Al", 0.0402, 0.2275, 0.7461], ["O", 0.0234, 0.0667, 0.722], ["O", 0.3879, 0.6542, 0.6838], ["O", 0.0013, 0.1464, 0.0241], ["O", 0.1851, 0.2812, 0.2218], ["O", 0.9593, 0.8906, 0.0498], ["O", 0.348, 0.6981, 0.2801], ["O", 0.7579, 0.0909, 0.1024], ["O", 0.6104, 0.9414, 0.934], ["O", 0.9451, 0.2598, 0.427], ["Al", 0.866, 0.8215, 0.1513], ["O", 0.7392, 0.8433, 0.0726], ["Al", 0.5901, 0.425, 0.4725], ["Al", 0.3675, 0.5728, 0.1938], ["Al", 0.0238, 0.6627, 0.8159], ["O", 0.168, 0.217, 0.8253], ["O", 0.397, 0.3495, 0.1123], ["O", 0.3659, 0.0564, 0.2936], ["O", 0.7639, 0.7823, 0.8389], ["Al", 0.6203, 0.6275, 0.1337], ["O", 0.6793, 0.6798, 0.2685], ["O", 0.0457, 0.78, 0.3821], ["O", 0.2433, 0.1469, 0.442], ["O", 0.8901, 0.5861, 0.8156], ["O", 0.7756, 0.1126, 0.3779], ["O", 0.894, 0.6781, 0.1872], ["Al", 0.2588, 0.2877, 0.0735], ["O", 0.4985, 0.4077, 0.8328], ["O", 0.9157, 0.4553, 0.9939], ["O", 0.1134, 0.4087, 0.4286], ["Al", 0.2549, 0.8065, 0.2348], ["Al", 0.3187, 0.0049, 0.4374], ["O", 0.1612, 0.9428, 0.9902], ["O", 0.4242, 0.7788, 0.8882], ["Al", 0.1675, 0.7791, 0.4861], ["O", 0.0414, 0.3899, 0.7981], ["O", 0.1308, 0.8657, 0.6021], ["O", 0.3279, 0.4095, 0.5357], ["O", 0.0756, 0.5242, 0.2017], ["O", 0.3369, 0.286, 0.9199], ["Al", 0.2486, 0.5978, 0.6669], ["Al", 0.7625, 0.9076, 0.9297], ["O", 0.1078, 0.6278, 0.7007], ["Al", 0.6643, 0.2161, 0.0695], ["Al", 0.5256, 0.3695, 0.2071], ["Al", 0.5114, 0.0536, 0.9303], ["Al", 0.7508, 0.6288, 0.8683], ["O", 0.339, 0.6186, 0.0479], ["O", 0.5452, 0.4488, 0.6345], ["O", 0.7097, 0.5847, 0.0117], ["Al", 0.5931, 0.8968, 0.0921], ["Al", 0.6045, 0.6656, 0.4077], ["O", 0.658, 0.2964, 0.5242], ["O", 0.2737, 0.4594, 0.7529], ["Al", 0.8708, 0.1663, 0.9547], ["O", 0.6108, 0.9675, 0.236], ["O", 0.7661, 0.4583, 0.2053], ["O", 0.8744, 0.9258, 0.2654], ["O", 0.0955, 0.2765, 0.6011], ["O", 0.5704, 0.2045, 0.1967], ["Al", 0.7564, 0.0305, 0.2448], ["Al", 0.867, 0.0731, 0.726], ["O", 0.9214, 0.4421, 0.576], ["O", 0.4118, 0.942, 0.5388], ["O", 0.2611, 0.1269, 0.0959], ["Al", 0.6855, 0.1542, 0.5129], ["O", 0.8913, 0.2304, 0.801], ["O", 0.1174, 0.7659, 0.171], ["Al", 0.0296, 0.9095, 0.704], ["Al", 0.1561, 0.4186, 0.2843], ["Si", 0.8986, 0.1305, 0.4577], ["O", 0.2939, 0.484, 0.298], ["O", 0.0748, 0.646, 0.9673], ["O", 0.8648, 0.919, 0.6743], ["O", 0.5886, 0.8338, 0.6784], ["O", 0.1038, 0.0227, 0.2319], ["O", 0.5931, 0.8089, 0.4565]]}, "structure_after_r2scan": {"lattice_angstrom": [[11.752, 0.031, -0.037], [0.031, 11.07, 0.07], [-0.037, 0.07, 11.228]], "sites_fractional": [["O", 0.4645, 0.0013, 0.0759], ["O", 0.8252, 0.1412, 0.5859], ["O", 0.9231, 0.5863, 0.3854], ["O", 0.6031, 0.6192, 0.7832], ["Al", 0.2412, 0.2826, 0.537], ["Si", 0.0139, 0.3547, 0.5162], ["Al", 0.0095, 0.9368, 0.3338], ["Al", 0.0512, 0.4998, 0.0501], ["O", 0.3294, 0.836, 0.0955], ["O", 0.5355, 0.7439, 0.0843], ["Al", 0.1881, 0.3805, 0.8582], ["Al", 0.395, 0.4005, 0.6808], ["Si", 0.548, 0.9117, 0.5477], ["O", 0.8005, 0.6842, 0.6042], ["O", 0.9809, 0.0314, 0.4491], ["O", 0.0298, 0.8152, 0.8366], ["O", 0.2363, 0.6469, 0.5009], ["Al", 0.8475, 0.565, 0.5217], ["Al", 0.3469, 0.5623, 0.4256], ["Al", 0.0613, 0.0206, 0.0772], ["O", 0.1679, 0.4019, 0.0143], ["Al", 0.8027, 0.5843, 0.2889], ["Al", 0.3095, 0.1776, 0.8112], ["Al", 0.7721, 0.4364, 0.0523], ["O", 0.5201, 0.348, 0.3642], ["Al", 0.0844, 0.7963, 0.0011], ["Al", 0.3048, 0.9872, 0.0225], ["Al", 0.8987, 0.4139, 0.8342], ["O", 0.7312, 0.4464, 0.7995], ["O", 0.775, 0.2886, 0.9923], ["O", 0.3432, 0.2417, 0.6704], ["O", 0.8109, 0.0425, 0.8721], ["O", 0.2459, 0.8763, 0.3783], ["Al", 0.2237, 0.1277, 0.2642], ["O", 0.5213, 0.529, 0.2], ["Si", 0.4072, 0.7357, 0.0195], ["O", 0.6142, 0.0387, 0.5436], ["O", 0.3633, 0.0423, 0.8752], ["Al", 0.4754, 0.3391, 0.9734], ["Si", 0.6002, 0.4715, 0.7596], ["O", 0.6013, 0.3753, 0.0632], ["O", 0.7118, 0.5469, 0.4382], ["O", 0.5527, 0.1937, 0.9436], ["Al", 0.4905, 0.7293, 0.7535], ["Al", 0.7583, 0.8095, 0.6755], ["Al", 0.4955, 0.0663, 0.2184], ["Al", 0.0244, 0.6615, 0.2733], ["O", 0.4974, 0.5753, 0.4446], ["Al", 0.0428, 0.2274, 0.7586], ["O", 0.0169, 0.068, 0.7325], ["O", 0.3859, 0.6563, 0.679], ["O", 0.9952, 0.1463, 0.0259], ["O", 0.1868, 0.2773, 0.2223], ["O", 0.9706, 0.8876, 0.0593], ["O", 0.352, 0.6774, 0.2833], ["O", 0.7598, 0.1007, 0.1008], ["O", 0.6073, 0.9415, 0.9296], ["O", 0.9436, 0.2671, 0.4267], ["Al", 0.8652, 0.8244, 0.1471], ["O", 0.7432, 0.8485, 0.0661], ["Al", 0.5894, 0.4302, 0.4727], ["Al", 0.3737, 0.5465, 0.1865], ["Al", 0.0252, 0.6558, 0.8143], ["O", 0.1705, 0.2147, 0.8335], ["O", 0.3944, 0.3625, 0.1189], ["O", 0.3702, 0.0542, 0.2973], ["O", 0.761, 0.7789, 0.8316], ["Al", 0.6282, 0.6138, 0.1337], ["O", 0.684, 0.6896, 0.262], ["O", 0.0441, 0.7856, 0.38], ["O", 0.242, 0.1473, 0.4408], ["O", 0.8935, 0.5809, 0.8141], ["O", 0.773, 0.1226, 0.3748], ["O", 0.8974, 0.6786, 0.1868], ["Al", 0.2627, 0.2866, 0.0774], ["O", 0.4955, 0.4127, 0.834], ["O", 0.9177, 0.4467, 0.0004], ["O", 0.1237, 0.395, 0.438], ["Al", 0.26, 0.7907, 0.2377], ["Al", 0.3203, 0.003, 0.4408], ["O", 0.1645, 0.9378, 0.9942], ["O", 0.4261, 0.7816, 0.8858], ["Al", 0.1617, 0.7862, 0.4861], ["O", 0.0461, 0.3935, 0.8065], ["O", 0.1259, 0.8765, 0.6012], ["O", 0.325, 0.4251, 0.5366], ["O", 0.071, 0.5151, 0.2093], ["O", 0.3376, 0.2861, 0.9254], ["Al", 0.2494, 0.5986, 0.6616], ["Al", 0.7519, 0.9063, 0.9186], ["O", 0.1134, 0.6311, 0.6995], ["Al", 0.6566, 0.2191, 0.0619], ["Al", 0.5285, 0.3627, 0.2133], ["Al", 0.504, 0.0499, 0.9281], ["Al", 0.7505, 0.6187, 0.8525], ["O", 0.3529, 0.6061, 0.0417], ["O", 0.5394, 0.4431, 0.6325], ["O", 0.7122, 0.5836, 0.0031], ["Al", 0.5971, 0.8905, 0.0894], ["Al", 0.6065, 0.6715, 0.3998], ["O", 0.6802, 0.3161, 0.5274], ["O", 0.2741, 0.4623, 0.7575], ["Al", 0.8618, 0.1626, 0.9685], ["O", 0.6154, 0.9654, 0.232], ["O", 0.7549, 0.4693, 0.201], ["O", 0.8688, 0.9296, 0.264], ["O", 0.0936, 0.2713, 0.6091], ["O", 0.5673, 0.1991, 0.1922], ["Al", 0.7531, 0.0346, 0.2437], ["Al", 0.8666, 0.0793, 0.728], ["O", 0.9285, 0.4442, 0.5821], ["O", 0.4141, 0.9447, 0.5449], ["O", 0.2645, 0.1216, 0.0994], ["Al", 0.6863, 0.168, 0.5098], ["O", 0.894, 0.2407, 0.8044], ["O", 0.1275, 0.7504, 0.173], ["Al", 0.0251, 0.9098, 0.7059], ["Al", 0.1602, 0.4143, 0.2898], ["Si", 0.8919, 0.1368, 0.4573], ["O", 0.2954, 0.4728, 0.3012], ["O", 0.0747, 0.6369, 0.9682], ["O", 0.8644, 0.9214, 0.6736], ["O", 0.5899, 0.8395, 0.675], ["O", 0.1024, 0.0229, 0.2354], ["O", 0.5906, 0.8178, 0.4496]]}, "run_times": ["r²SCAN and HSE06 on the channel in our DFT code, 2 runs (3 to 12 atoms): 22 to 28 s each on 16 vCPUs (AMD EPYC, Intel Xeon).", "melt and quench of the film with PET-MAD, 16 runs (147 atoms): 881 to 2,013 s each on 4 vCPUs (Intel Xeon).", "relaxation of the sheet on the film with PET-MAD and D3, 16 runs (183 atoms): 630 to 2,398 s each on 4 vCPUs (AMD EPYC).", "r²SCAN+rVV10 relaxation of the stack in our DFT code, 16 runs (183 atoms): 53 to 1,229 s each on 16 vCPUs (AMD EPYC, Intel Xeon).", "melt, quench and vibrations of the glass with PET-MAD, on its energy's gradient, 6 runs (125 atoms): 4,463 to 4,611 s each on 4 vCPUs (AMD EPYC).", "r²SCAN relaxation of the glass in our DFT code, 6 runs (125 atoms): 143 to 1,448 s each on 16 vCPUs (AMD EPYC, Intel Xeon).", "levels of the glass in our DFT code, once with HSE06 and twice with dielectric-dependent PBE0, 6 runs (125 atoms): 157 to 767 s each on 16 vCPUs (AMD EPYC, Intel Xeon)."]}